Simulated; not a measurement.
{"formula": "CaSb2F12", "space_group": "P-1", "property": "relaxed structure and formation energy", "method": {"name": "r²SCAN+rVV10", "program": "dft", "known_error": "On layered crystals in our tests, it missed measured formation enthalpies by 0.08 eV per atom and volumes by 1.9% on average; but in 131 F-rich crystals, r²SCAN+rVV10, mostly without a U, made every volume smaller than the measured one, by 6% on average. Its competing phases and elements may have used any of our builds. Put on one zero, their energies agreed within 0.13 meV per atom in nine of ten, but about one magnetic run in fifty ended in another state."}, "notes": ["A learned potential took the relaxation's first steps, and DFT finished it. No distortion of lower symmetry was looked for, except any that an order of spins or orbitals brings, so the crystal may be unstable against one.", "The values with spin–orbit coupling rest on a further run, with no atom moved. All the others leave it out.", "The hull is built from a list of measured and predicted phases of these elements, in the same method. Most of those were relaxed by a learned potential and then loosely by DFT, which in a few left the potential's cell as it was.", "A label such as F1 counts that element's sites, in the structure's order.", "The formation energy is relative to fcc Ca, rhombohedral Sb and F₂ molecules.", "The gap of a halide in r²SCAN+rVV10 is typically 25 to 35% too narrow, by our tests."], "values": {"formation_energy_eV_per_atom": -2.882, "energy_above_hull_meV_per_atom": 0, "cohesive_energy_eV_per_atom": 4.11, "band_gap_eV": 5.94, "gap_is_direct": false, "least_direct_gap_eV": 5.95, "density_g_per_cm3": 3.99, "volume_Å3_per_atom": 14.18, "magnetic_order": "none", "formation_energy_with_spin_orbit_eV_per_atom": -2.876, "band_gap_with_spin_orbit_eV": 5.94, "least_direct_gap_with_spin_orbit_eV": 5.95, "dimensions_of_bonding": 2, "is_polar": false, "nearest_neighbours_Å": {"Sb–F": 1.85, "Ca–F": 2.26}, "neighbours": {"Ca": "6 F at 2.26 Å [CaF₆ octahedron, angles 85 to 95°]", "Sb": "6 F at 1.85 to 1.95 Å [SbF₆ octahedron, angles 83 to 97°]", "F1, F2 and F5": "1 Sb at 1.85 to 1.87 Å", "F3, F4 and F6": "1 Sb at 1.93 to 1.95 Å and 1 Ca at 2.26 Å"}, "shortest_distances_of_other_pairs_Å": {"Ca–Sb": 3.87}, "lowest_mixture_of_other_formulas": [{"formula": "SbF5", "space_group": "I4/m", "share_of_atoms": 0.8, "formation_energy_eV_per_atom": -2.438, "structure_is_by_analogy": true}, {"formula": "CaF2", "space_group": "Fm-3m", "share_of_atoms": 0.2, "formation_energy_eV_per_atom": -4.289, "structure_is_from": "the Materials Project"}], "energy_above_that_mixture_meV_per_atom": -74}, "structure": {"cell": {"a": 5.076, "b": 5.645, "c": 8.608, "alpha": 105.23, "beta": 90.65, "gamma": 115.41}, "sites": [["Ca", "1a", 0, 0, 0], ["Sb", "2i", 0.2349, 0.4784, 0.7255], ["F", "2i", 0.1685, 0.741, 0.2862], ["F", "2i", 0.1938, 0.7225, 0.629], ["F", "2i", 0.2155, 0.7169, 0.9308], ["F", "2i", 0.2929, 0.2723, 0.8587], ["F", "2i", 0.2928, 0.2584, 0.5413], ["F", "2i", 0.3472, 0.2907, 0.216]], "relaxed_in": "r²SCAN+rVV10", "before_relaxation": {"source": "a guess, made by putting other elements into another crystal's structure, and relaxing or resizing it with learned potentials", "space_group": "P-1", "cell": {"a": 5.261, "b": 5.824, "c": 8.922, "alpha": 105.73, "beta": 90.4, "gamma": 116.31}, "sites": [["Ca", "1a", 0, 0, 0], ["Sb", "2i", 0.2268, 0.4855, 0.7382], ["F", "2i", 0.168, 0.735, 0.2784], ["F", "2i", 0.1868, 0.7215, 0.6446], ["F", "2i", 0.204, 0.7196, 0.9361], ["F", "2i", 0.277, 0.2823, 0.8658], ["F", "2i", 0.2871, 0.2758, 0.5582], ["F", "2i", 0.3646, 0.2835, 0.2015]]}}, "notes_on_the_results": {"notes": ["Through its 6 F, Ca shares corners with 6 Sb. Through its 6 F, Sb shares corners with 3 Ca.", "The strongest bonds, judged by their lengths, form layers, and the shortest contact between those is F–F at 2.80 Å.", "Another structure of this formula, one built by analogy in space group C2, lies 7 meV per atom above the crystal.", "No moments survive from a start with parallel spins.", "The band gap is indirect, from a point near k = (0.33, −0.25, 0) to Γ. The least direct gap lies at Γ. Here k is in the reciprocal axes of the conventional cell."]}, "run_times": {"relaxation_and_ground_state": ["The learned potential PET-MAD, first guess at the structure, which DFT may not use (15 atoms): 14 s on 4 vCPUs (AMD EPYC).", "r²SCAN+rVV10 single point (15 atoms, 48 k-points, spin-polarised): 7 s on 16 vCPUs (AMD EPYC).", "r²SCAN+rVV10 single point (15 atoms, 32 k-points): 9 s on 4 vCPUs (AMD EPYC).", "r²SCAN+rVV10 relaxation, 2 runs (15 atoms): 11 s (48 k-points, 10 steps) and 14 s (210 k-points, 2 steps) on 16 vCPUs (AMD EPYC).", "r²SCAN+rVV10 single point with band energies, 2 runs (15 atoms, 48 k-points): 8 s (bands at 44 k-points) and 15 s (bands at 190 k-points) on 16 vCPUs (AMD EPYC).", "r²SCAN+rVV10+SOC single point with band energies (15 atoms, 32 k-points, bands at 15 k-points): 13 s on 16 vCPUs (AMD EPYC).", "Together these used 20 vCPU-minutes."]}}